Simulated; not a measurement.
{"formula": "La4CuN", "space_group": "Pmmn", "property": "magnetic ground state among collinear orders", "method": {"name": "r²SCAN", "program": "dft", "known_error": "On metals with no moment on V to Ni or in an f shell in our tests, it told rightly whether a magnet has a net moment or is an antiferromagnet in 4 of 7, gave moments to 7 of 18 that have no magnetic order, and made weak magnets' moments several times too large. Its competing phases and elements may have used any of our builds. Put on one zero, their energies agreed within 0.13 meV per atom in nine of ten, but about one magnetic run in fifty ended in another state."}, "values": {"magnetic_order": "none", "kind_of_order_is_decided_in_this_method": true, "net_moment_μB_per_formula_unit": 0.0}, "structure": {"origin_choice": 2, "cell": {"a": 5.395, "b": 9.527, "c": 6.938}, "sites": [["La", "2a", 0.25, 0.25, 0.144], ["La", "2b", 0.25, 0.75, 0.2035], ["La", "4e", 0.25, 0.5399, 0.6993], ["Cu", "2a", 0.25, 0.25, 0.5562], ["N", "2b", 0.25, 0.75, 0.8698]], "relaxed_in": "r²SCAN", "starting_structure": "a calculated one from the Alexandria database"}, "ground_state": {"method": "r²SCAN", "program": "dft", "energy_above_hull_meV_per_atom": 83}, "notes_on_the_results": {"notes": ["No lower state came from starting with parallel or opposed spins."]}}